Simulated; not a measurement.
{"formula": "Ca2YAg3", "space_group": "P4/mmm", "property": "orbital make-up of the electronic states", "method": {"name": "r²SCAN, with Löwdin's projections of the states", "program": "our DFT code", "known_error": "In our tests on 61 crystals, our DFT code and VASP agreed within 0.05 eV on a centre and 1 point on a share nine times in ten, but another choice of orbitals often changes a share by 10 to 60% of itself, and typically moves a centre by 0.1 eV, or by 0.3 for an early metal's d and 0.7 for a metal's p."}, "notes": ["Our DFT code projects the states on free atoms' orbitals, made orthogonal by Löwdin's method, and our own script averages over energy, so counts and shares are approximate.", "A shell's centre is the mean energy of the middle 80% of its filled states, over all its element's atoms, and its marks are the means around their 10% and 90% points. Its count includes its share of the bonds, so a formally empty shell has one too.", "Energies are from the Fermi level, and states are counted down to −12 eV, or −17 for Y 4d. A shell may have gaps between its marks, so its centre is a mean and needn't be a level. Weight in a distant band can pull a mark far out, and the centre too.", "Densities of states are of both spins, and are converged to about 5%, except beside narrow peaks and in dips. Those at the Fermi level are averaged over about 0.1 eV, so beside a steep edge they take in its tail.", "The empty d shell of Ca is projected on for the shares, and not for the counts.", "The d shells of Ca and Y are wide enough to take in part of the neighbours' states, so their weight in the filled states and at the Fermi level can be too high."], "caution": "Some of these results are doubtful; see the notes after them.", "values": {"filled_shells": {"Y 4d": {"electrons_per_atom": 2.3, "centre_eV": -1.88, "lower_mark_eV": -5.3, "upper_mark_eV": -0.2}, "Ag 4d": {"electrons_per_atom": 9.8, "centre_eV": -5.11, "lower_mark_eV": -5.5, "upper_mark_eV": -4.7}}, "states_at_the_fermi_level_per_eV_per_atom": 0.7, "mean_states_per_eV_per_atom_in_ranges_from_the_fermi_level": {"−1.5 to 0 eV": 0.42, "−0.3 to 0 eV": 0.65, "0 to 0.3 eV": 0.69, "0 to 1.5 eV": 0.68}, "shares_at_the_fermi_level_percent": {"Ca 3d": 35, "Y 4d": 21, "Ag 4d": 3, "the rest": 41}, "states_at_the_fermi_level_per_eV_per_atom_of_its_element": {"Ca 3d": 0.75, "Y 4d": 0.87, "Ag 4d": 0.041}}, "structure": {"cell": {"a": 3.666, "c": 11.009}, "sites": [["Ca", "2g", 0, 0, 0.3308], ["Y", "1a", 0, 0, 0], ["Ag", "1d", 0.5, 0.5, 0.5], ["Ag", "2h", 0.5, 0.5, 0.1524]], "relaxed_in": "r²SCAN", "starting_structure": "a calculated one from the Alexandria database"}, "ground_state": {"method": "r²SCAN", "program": "our DFT code", "energy_above_hull_meV_per_atom": 21, "magnetic_order": "none"}, "notes_on_the_results": {"notes": ["Within 1.5 eV of the Fermi level the density of states, per eV and atom and averaged over about 0.1 eV, is highest (0.89) at +0.75 eV. Within 1.5 eV of the Fermi level it is lowest (0.23) at −1.35 eV.", "The rest of the states lies in shells that aren't named, such as most elements' outer s, or in no orbital, as between the atoms. At the Fermi level it is so large that the named shells are a poor description. Most metals' empty p shells aren't projected on, so their neighbours' counts and shares take in part of that weight."]}, "run_times": {"this_property": ["Our DFT code, r²SCAN single point with density of states, 2 runs (6 atoms, 400 k-points, 1,944-point k-mesh for the density of states): 55 to 57 s each on 4 vCPUs (Intel Xeon).", "Of these, the runs added for the analysis of the shells (methods run: r²SCAN) used 3.7 vCPU-minutes.", "Of these, the runs added for the analysis of the Fermi level (methods run: r²SCAN) used 3.8 vCPU-minutes.", "A calculation may also rest on runs that weren't added for it."]}}